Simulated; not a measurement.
{"formula": "Fe3IrSi4", "space_group": "R3", "property": "orbital make-up of the electronic states", "method": {"name": "r²SCAN, with Löwdin's projections of the states", "program": "our DFT code", "known_error": "In our tests on 61 crystals, our DFT code and VASP agreed within 0.05 eV on a centre and 1 point on a share nine times in ten, but another choice of orbitals often changes a share by 10 to 60% of itself, and typically moves a centre by 0.1 eV, or by 0.3 for an early metal's d and 0.7 for a metal's p."}, "notes": ["Our DFT code projects the states on free atoms' orbitals, made orthogonal by Löwdin's method, and our own script averages over energy, so counts and shares are approximate.", "A shell's centre is the mean energy of the middle 80% of its filled states, over all its element's atoms, and its marks are the means around their 10% and 90% points. Its count includes its share of the bonds, so a formally empty shell has one too.", "Energies are from the Fermi level, and states are counted down to −12 eV, or −17 for Si 3p. A shell may have gaps between its marks, so its centre is a mean and needn't be a level. Weight in a distant band can pull a mark far out, and the centre too.", "Densities of states are of both spins, and are converged to about 5%, except beside narrow peaks and in dips. Those at the Fermi level are averaged over about 0.1 eV, so beside a steep edge they take in its tail.", "The rest of the states lies in shells that aren't named, such as most elements' outer s, or in no orbital, as between the atoms. Most metals' empty p shells aren't projected on, so their neighbours' counts and shares take in part of that weight.", "These states are calculated without spin–orbit coupling, which would split Ir 5d.", "The remaining notes are on the crystal's structure and ground state.", "r²SCAN puts the magnetic metals Cr, Fe and Co too low in energy beside many of their compounds, so one that has been made can seem unstable, most of all where that element is among its competing phases.", "r²SCAN can give a metal moments that are too large, or that the real one lacks, and can choose the wrong order."], "caution": "The crystal's structure or ground state is in some doubt; see the notes after the results.", "structure": {"cell": {"a": 6.402, "c": 7.904}, "sites": [["Fe", "9b", 0.0174, 0.254, 0], ["Ir", "3a", 0, 0, 0.5156], ["Si", "3a", 0, 0, 0.2143], ["Si", "9b", 0.1056, 0.7024, 0.4375]], "relaxed_in": "r²SCAN", "starting_structure": "a calculated one from the Materials Project"}, "values": {"filled_shells": {"Fe 3d": {"electrons_per_atom": 7.1, "centre_eV": -2.21, "lower_mark_eV": -4.9, "upper_mark_eV": -0.5}, "Ir 5d": {"electrons_per_atom": 8.1, "centre_eV": -4.44, "lower_mark_eV": -7.5, "upper_mark_eV": -1.4}, "Si 3p": {"electrons_per_atom": 2.8, "centre_eV": -5.23, "lower_mark_eV": -9.9, "upper_mark_eV": -1.8}}, "states_at_the_fermi_level_per_eV_per_atom": 0.46, "mean_states_per_eV_per_atom_in_ranges_from_the_fermi_level": {"−1.5 to 0 eV": 0.81, "−0.3 to 0 eV": 0.58, "0 to 0.3 eV": 0.27, "0 to 1.5 eV": 0.35}, "shares_at_the_fermi_level_percent": {"Fe 3d": 73, "Si 3p": 12, "Ir 5d": 8, "the rest": 7}, "states_at_the_fermi_level_per_eV_per_atom_of_its_element": {"Fe 3d": 0.91, "Ir 5d": 0.3, "Si 3p": 0.11}}, "ground_state": {"method": "r²SCAN", "program": "our DFT code", "energy_above_hull_meV_per_atom": 35, "magnetic_order": "antiferromagnetic", "kind_of_order_is_decided_in_this_method": false}, "notes_on_the_results": {"notes": ["Within 1.5 eV of the Fermi level the density of states, per eV and atom and averaged over about 0.1 eV, is highest (1.05) at −0.60 eV. Within 1.5 eV of the Fermi level it is lowest (0.19) at +0.25 eV.", "The remaining notes are on the crystal's structure and ground state.", "The magnetic order is undecided, since the lowest states are too close to rank with confidence.", "In its magnetic order, a distortion strains the crystal by up to 1.1% and shifts atoms by up to 0.04 Å, which is averaged out in the structure that is given."]}, "run_times": {"this_property": ["Our DFT code, r²SCAN single point with density of states (16 atoms, 288 k-points, 1,500-point k-mesh for the density of states, spin-polarised): 3.5 min on 16 vCPUs (AMD EPYC)."]}}